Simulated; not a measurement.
{"formula": "Rb2YBiS4", "space_group": "P2/m", "property": "refractive index and optical absorption", "method": {"name": "r²SCAN with spin–orbit coupling, by independent particles, with the shift that would give HSE06's gap without the coupling, and without excitons, local fields or phonons", "program": "dft", "known_error": "In our tests it missed 15 measured gaps of compounds of Tl, Pb or Bi by 0.4 eV on average, mostly too low, and eight refractive indices were 4% too high."}, "notes": ["Each transition is smeared by 0.1 eV, which limits how well an onset is placed.", "The remaining notes are on the crystal's structure and ground state.", "Without spin–orbit coupling, the gap in r²SCAN+rVV10 of a compound of Pb, Bi or Po can be far wider than the real one, as it is in PbTe and Bi₂Te₃.", "With spin–orbit coupling a gap in r²SCAN+rVV10 is usually too narrow, so it needn't be nearer the real one than the gap without."], "values": {"refractive_index_at_long_wavelengths": 2.47, "electronic_permittivity": 6.12, "refractive_index_at_589_nm": 2.75, "refractive_index_at_589_nm_by_polarisation": {"nearly perpendicular to the ab plane": 2.53, "along b": 2.85, "at 5° from a": 2.85}, "birefringence_at_long_wavelengths": 0.21, "birefringence_at_589_nm": 0.322, "abbe_number": null, "onset_of_direct_absorption_at_1_per_μm_eV": 2.44, "onset_above_band_gap_eV": 0.21, "onset_of_direct_absorption_at_10_per_μm_eV": 2.84, "direct_absorption_at_589_nm_per_μm": 0, "efficiency_of_an_ideal_solar_cell_0.5_μm_thick_by_direct_absorption_percent": 12.3}, "structure": {"cell": {"a": 7.122, "b": 4.084, "c": 7.961, "beta": 107.08}, "sites": [["Rb", "1a", 0, 0, 0], ["Rb", "1e", 0.5, 0.5, 0], ["Y", "1f", 0, 0.5, 0.5], ["Bi", "1g", 0.5, 0, 0.5], ["S", "2m", 0.2252, 0, 0.6958], ["S", "2n", 0.2592, 0.5, 0.3001]], "relaxed_in": "r²SCAN+rVV10", "starting_structure": "a calculated one from the Alexandria database"}, "ground_state": {"method": "r²SCAN+rVV10", "program": "dft", "energy_above_hull_meV_per_atom": 0, "magnetic_order": "none"}, "notes_on_the_results": {"notes": ["Every transition is moved up by 0.35 eV, which without the coupling would make the least direct gap 2.98 eV, as in HSE06. The coupling narrows r²SCAN's least direct gap by 0.59 eV, to 2.03 eV, which the shift makes 2.39 eV. It narrows r²SCAN's band gap by 0.52 eV, and the same change turns the 2.74 eV in HSE06 into 2.22 eV.", "Some polarisation reaches 1 per μm at 2.39 eV, and at 2.56 eV all of them do, a spread of 0.17 eV. The first polarisation lies nearly perpendicular to the bc plane and the last at 3° from c, 89° apart.", "Up to 9 eV, the mean ε₂, smoothed by 0.1 eV, has a peak of 8.0 at 5.6 eV.", "The mean index rises by 0.3529 from 656 to 486 nm, for an Abbe number of 5.0, which doesn't count, since the crystal absorbs at or near those wavelengths.", "Sunlight (AM1.5G) offers 10.2 mA/cm² above the band gap of 2.22 eV, of which a film 500 nm thick on a mirror, with no reflection at its front, absorbs 7.0 by direct transitions. With only the radiative loss of a perfect absorber with that gap, a film's efficiency would be 12.3%.", "Without the coupling, by the same functional and shift, absorption would reach 1 per μm at 3.11 eV, which is 0.37 eV above its band gap of 2.74 eV; the spread between polarisations would be 0.52 eV; the index at 589 nm would be 2.59; the Abbe number would be 10.2; a film's efficiency would be 3.3%."]}, "run_times": {"this_property": ["r²SCAN single point, 2 runs (8 atoms): 11 s (48 k-points) and 15 s (168 k-points) on 4 vCPUs (Intel Xeon).", "r²SCAN single point with band energies, 2 runs (8 atoms, 48 k-points): 14 s (bands at 26 k-points) and 20 s (bands at 98 k-points) on 4 vCPUs (Intel Xeon).", "HSE06 single point with band energies (8 atoms, 50 k-points, bands at 7 k-points): 11 s on 16 vCPUs (AMD EPYC).", "r²SCAN+SOC single point with band energies (8 atoms, 48 k-points, with a search for the band edges over many further k-points): 12 s on 16 vCPUs (Intel Xeon).", "r²SCAN+SOC single point with independent-particle optics (8 atoms, 80 k-points, 2,160-point k-mesh for the optics, 158 bands): 4.0 min on 16 vCPUs (AMD EPYC).", "r²SCAN single point with independent-particle optics (8 atoms, 80 k-points, 2,160-point k-mesh for the optics, 79 bands): 51 s on 16 vCPUs (Intel Xeon).", "r²SCAN single point with independent-particle optics (8 atoms, 80 k-points, 79 bands, k·p interpolation between the k-points): 65 s on 4 vCPUs (Intel Xeon).", "Together these used 93 vCPU-minutes."]}}